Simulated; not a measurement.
{"formula": "La2NiIrO6", "space_group": "P2_1/c", "property": "orbital make-up of the electronic states", "method": {"name": "r²SCAN+U (U = 2.4 eV on Ni), with Löwdin's projections of the states", "program": "our DFT code", "known_error": "In our tests on eleven compounds of Cr to Ni, VASP's U, which acts on other orbitals than our DFT code's, gave the d states 1 to 9 points more of the valence edge, in one made the lowest empty state another band's, and moved the d states' centre up by up to 0.4 eV and the anion's p down by up to 0.6 in the five where those were compared, while another choice of orbitals often changes a share by 10 to 60% of itself."}, "notes": ["Our DFT code projects the states on free atoms' orbitals, made orthogonal by Löwdin's method, and our own script averages over energy, so counts and shares are approximate.", "A shell's centre is the mean energy of the middle 80% of its filled states, over all its element's atoms, and its marks are the means around their 10% and 90% points. Its count includes its share of the bonds, so a formally empty shell has one too.", "What a shell has below the lowest energy that is counted, as in the 2s bands of N, O and F, is left out, so its count can be short.", "Energies are from the valence-band top, and states are counted down to −12 eV. A shell may have gaps between its marks, so its centre is a mean and needn't be a level. Weight in a distant band can pull a mark far out, and the centre too.", "The U lowers the filled states of the shell that it acts on and raises the empty ones, so these figures depend on its size.", "The shares of the highest filled and the lowest empty state are means over any states that are degenerate with them. Those within 0.3 eV can differ, since a flatter band nearby can outweigh that state.", "The rest of the states lies in shells that aren't named, such as most elements' outer s, or in no orbital, as between the atoms. Most metals' empty p shells aren't projected on, so their neighbours' counts and shares take in part of that weight.", "The d shell of La is wide enough to take in part of the neighbours' states, so its weight in the filled states can be too high.", "The f shell of La is empty in the free atom, so its count is mixed in from other states, and its weight in the filled states depends much on the projection.", "These states are calculated without spin–orbit coupling, which would split Ir 5d, and could mix or swap the make-up of the band edges.", "The remaining notes are on the crystal's structure and ground state.", "The ground state's two gaps alone don't show whether spin–orbit coupling has inverted the bands.", "The magnetic orders were compared without spin–orbit coupling, which is strong on Ir, and can change which is lowest.", "r²SCAN+U can choose the wrong magnetic order, or give one to a crystal that really has none."], "caution": "The crystal's structure or ground state is in some doubt; see the notes after the results.", "structure": {"cell": {"a": 5.576, "b": 5.687, "c": 9.589, "beta": 125.1}, "sites": [["La", "4e", 0.2354, 0.0517, 0.7487], ["Ni", "2a", 0, 0, 0], ["Ir", "2d", 0.5, 0, 0.5], ["O", "4e", 0.1549, 0.2056, 0.4521], ["O", "4e", 0.2572, 0.7121, 0.4553], ["O", "4e", 0.341, 0.0175, 0.2531]], "relaxed_in": "r²SCAN+U (U = 2.4 eV on Ni)", "starting_structure": "a calculated one from the Materials Project"}, "values": {"filled_shells": {"La 5d": {"electrons_per_atom": 1.1, "centre_eV": -4.27, "lower_mark_eV": -6.4, "upper_mark_eV": -1.7}, "La 4f": {"electrons_per_atom": 0.2, "centre_eV": -3.1, "lower_mark_eV": -5.6, "upper_mark_eV": -0.8}, "Ni 3d": {"electrons_per_atom": 8.2, "centre_eV": -3.95, "lower_mark_eV": -6.4, "upper_mark_eV": -2.1}, "Ir 5d": {"electrons_per_atom": 6.7, "centre_eV": -3.52, "lower_mark_eV": -6.6, "upper_mark_eV": -0.3}, "O 2p": {"electrons_per_atom": 4.9, "centre_eV": -3.84, "lower_mark_eV": -6.4, "upper_mark_eV": -1.6}}, "shares_within_0.3_eV_of_the_valence_band_top_percent": {"Ir 5d": 53, "O 2p": 39, "La 5d": 3, "Ni 3d": 2, "La 4f": 1, "the rest": 2}, "shares_within_0.3_eV_of_the_conduction_band_bottom_percent": {"Ir 5d": 59, "O 2p": 33, "La 5d": 3, "La 4f": 1, "Ni 3d": 1, "the rest": 2}, "shares_of_the_highest_filled_state_percent": {"Ir 5d": 51, "O 2p": 43, "La 5d": 2, "La 4f": 2, "Ni 3d": 1, "the rest": 2}, "shares_of_the_lowest_empty_state_percent": {"Ir 5d": 66, "O 2p": 27, "La 5d": 4, "La 4f": 1, "the rest": 3}, "other_spins_edge_below_the_valence_band_top_eV": 0.19, "other_spins_edge_above_the_conduction_band_bottom_eV": 1.79, "top_and_bottom_have_opposite_spins": false}, "ground_state": {"method": "r²SCAN+U", "program": "our DFT code", "energy_above_hull_meV_per_atom": 0, "magnetic_order": "ferrimagnetic"}, "notes_on_the_results": {"notes": ["The remaining notes are on the crystal's structure and ground state.", "The electrons with a U may settle in several states, and this is the lowest that a search found in this cell.", "The crystal has moments on Ir, which has no U, and in our tests on such compounds so narrow a gap in r²SCAN+U was typically a seventh of HSE06's."]}, "run_times": {"this_property": ["Our DFT code, r²SCAN+U single point with density of states (20 atoms, 120 k-points, 700-point k-mesh for the density of states, spin-polarised): 1.9 min on 16 vCPUs (Intel Xeon)."]}}